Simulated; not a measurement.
{"formula": "BaHg2O2Cl2", "space_group": "P4/mbm", "property": "refractive index and optical absorption", "method": {"name": "r²SCAN by independent particles, moved to HSE06's gap, without excitons, local fields, phonons or spin–orbit coupling", "program": "dft", "known_error": "In our tests on 54 crystals with direct gaps over 1.2 eV, it missed the refractive index measured below the gap by 3% on average, while Abbe numbers were about a quarter too high, and absorption near the edge was often only half the measured."}, "notes": ["If p, d or f levels of Hg form a band edge, spin–orbit coupling mixes them, which can brighten a weak or forbidden transition, though not one that parity forbids.", "The onsets share the error of HSE06's gap. In our tests on 150 semiconductors to which it gave 1 to 4 eV, HSE06 missed the measured gap by 0.3 eV on average, and was up to about 1 eV too narrow in ionic ones.", "The remaining notes are on the crystal's structure and ground state.", "The gap in r²SCAN is typically 20 to 30% too narrow, by our tests."], "caution": "Some of these results are doubtful; see the notes after them.", "structure": {"cell": {"a": 11.906, "c": 4.343}, "sites": [["Ba", "4g", 0.1361, 0.6361, 0], ["Hg", "8j", 0.078, 0.1727, 0.5], ["O", "8j", 0.086, 0.7714, 0.5], ["Cl", "2a", 0, 0, 0], ["Cl", "2c", 0, 0.5, 0.5], ["Cl", "4g", 0.329, 0.829, 0]], "relaxed_in": "r²SCAN", "starting_structure": "a calculated one from the Materials Project"}, "values": {"refractive_index_at_long_wavelengths": 2.01, "electronic_permittivity": 4.03, "refractive_index_at_589_nm": 2.07, "refractive_index_at_589_nm_by_polarisation": {"across c": 2.1, "along c": 2.0}, "birefringence_at_long_wavelengths": 0.086, "birefringence_at_589_nm": 0.096, "abbe_number": 24, "onset_of_direct_absorption_at_1_per_μm_eV": 3.78, "onset_above_band_gap_eV": 0.75, "onset_of_direct_absorption_at_10_per_μm_eV": 4.48, "direct_absorption_at_589_nm_per_μm": 0, "efficiency_of_an_ideal_solar_cell_0.5_μm_thick_by_direct_absorption_percent": 0.6}, "ground_state": {"method": "r²SCAN", "program": "dft", "energy_above_hull_meV_per_atom": 0, "magnetic_order": "none"}, "notes_on_the_results": {"notes": ["Every transition is moved up by 0.88 eV, which makes the least direct gap 3.12 eV, as in HSE06. The band gap in HSE06 is 3.03 eV, and without phonons nothing is absorbed between the two.", "The transition across r²SCAN's least direct gap, at Γ, is weak: its Kane energy 2|p|²/m is 0.06 eV, as a mean over polarisations (0.09 across c and 0.00 along c). That is summed over the 2 transitions within about 0.03 eV of the lowest. The first transition at that point whose mean Kane energy is 1 eV or more lies 0.68 eV higher.", "Direct absorption that is under 1 per μm, but can still matter in a thick piece, begins at the least direct gap of 3.12 eV.", "The polarisations' onsets lie close together: their spread, from where one reaches 1 per μm to where all do, is 0.03 eV.", "Up to 10 eV, the mean ε₂, smoothed by 0.1 eV, has peaks of 3.4 at 5.9 eV, 5.7 at 7.4 eV and 5.2 at 9.5 eV.", "Sunlight (AM1.5G) offers 1.7 mA/cm² above the band gap of 3.03 eV, of which a film 500 nm thick on a mirror, with no reflection at its front, absorbs 0.3 by direct transitions. With only the radiative loss of a perfect absorber with that gap, a film's efficiency would be 0.6%.", "Spin–orbit coupling, which is left out, narrows the least direct gap by 0.14 eV, and may move the onsets by as much."]}, "run_times": {"this_property": ["HSE06 single point with band energies (28 atoms, 20 k-points, bands at 4 k-points): 35 s on 32 vCPUs (AMD EPYC).", "r²SCAN single point with independent-particle optics (28 atoms, 32 k-points, 287 bands, k·p interpolation between the k-points): 3.8 min on 4 vCPUs (AMD EPYC).", "r²SCAN single point with independent-particle optics (28 atoms, 32 k-points, 1 k-point for the optics, 66 empty bands): 69 s on 4 vCPUs (AMD EPYC).", "Together these used 38 vCPU-minutes."]}}